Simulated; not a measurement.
{"film": "amorphous In–Ga–Zn oxide (In:Ga:Zn = 1:1:2)", "defect": "one added H", "method": "Plane-wave PAW DFT in VASP 6.6.1, with the potentials In_d, Ga_d_GW, Zn, O and H, at 450 eV, in a periodic amorphous cell of about 72 metal atoms, made self-consistent at the one k-point (¼, ¼, ¼). Each run begins with a rough one in PBEsol, which in a charged cell gives a BRMIX warning, as it starts from neutral atoms. Every run is a single point at a structure that r²SCAN relaxed in our DFT code, in a cell that a learned potential had quenched. A defect's structure is a minimum from a search about one site. It needn't be the lowest there, nor its charge the stable one. The cell has one defect for about 100 O, and a uniform background cancels any charge. Its O are matched to the perfect film's by the least movement, which also names any vacant site, and a distance from the defect is from the nearest of that site and its H. r²SCAN and LAK are meta-GGAs, and HSE06 is a screened hybrid. A shift is a core electron's binding energy, as XPS sees it, less its element's mean in the perfect cell. An initial-state shift has no hole, and is that of the depth of r²SCAN's 1s level, for the metals too. A shift with the hole comes from the cost in total energy of taking an electron from one atom's O 1s, In 3d, Ga 2p or Zn 2p shell and out of the cell, while the valence electrons relax, without spin, and the atoms and the other core electrons are held. That cost less the 1s level's depth is set against its mean over eight O, or two atoms of that metal, drawn at random from the perfect cell, and the difference is added to the initial-state shift. A defect's cell is aligned with the perfect one on the levels of the half of the atoms that lie furthest from the defect. The atoms described are any hydroxyl's O, the nearest metal to any H on metal and, where electrons are trapped, the nearby metal or pair of metals whose spheres gain most s electrons in r²SCAN. Beside an H, those must also match the metals that hold the electrons in our DFT code. If that leaves no O or no metal, the most changed one is added, which is that within 4 Å whose 1s level the defect moves most, up or down. In, Ga and Zn count as bonded to O within 2.65, 2.35 and 2.5 Å, and to H within 2.45, 2.2 and 2.25, and H to O within 1.3.", "film's_making": "The film is modelled by 8 cubic, periodic and stoichiometric cells of 162 atoms, with no surface and no hydrogen of their own. A learned potential cooled each from a melt, at 30 K/ps from 1,900 to 700 K, at no pressure. Most compositions were cooled more slowly, but those like this one then tend to crystallise. r²SCAN relaxed the cells to zero pressure, though a cube keeps a shear stress of about 1 GPa, and aged them: it put a vacancy (neutral, and +2) or a proton at each O, or a hydride beside each metal atom, relaxed, undid that and relaxed again, and kept any form that was over 0.04 eV lower with no O–O or metal–metal bond. A wider search can still find lower ones. A sputtered or ALD film isn't made so, and its structure may differ.", "known_errors": "An initial-state shift can have the wrong sign beside a defect: in our first 450 or so defects, r²SCAN's hole added 0.4 to 1.0 eV at a hydroxyl, and took 0.3 to 1.0 eV from a metal with trapped electrons, 0.2 ± 0.1 from a hydride's metal and 0.1 ± 0.2 from an O beside a vacancy. Beside a charged defect that was alone, with no free carriers, the shifts would be roughly 0.2 eV higher for each positive charge and lower for each negative one, which can be 100% of them, and that isn't added. The few drawn atoms leave the zero of the shifts with a hole unsure by about 0.04 eV, or 8% of a shift of 0.5 eV. In five defects' cells, a cutoff of 600 eV or four k-points moved r²SCAN's shifts by at most 0.01 eV, or 2% of their mean size. Between gases, such shifts were within about 5% of those of PySCF with all electrons, though each metal had only two or three gases. No larger cell was tried, and no second code has repeated a film.", "lab_check": "Against hydroxyls' measured O 1s shifts in eight crystalline hydroxides and oxyhydroxides, r²SCAN's were 14% (0.16 eV) off on average, mostly too small, which passes our bar of 25%. LAK's and HSE06's were 12% off. In amorphous InGaZnO₄, ZnGa₂O₄ and ZnAl₂O₄, seven separations of O 1s from a metal's line, less the same in that metal's own oxide, were 92% (0.23 eV) off in r²SCAN, which misses that bar, though the sources themselves scatter by 0.1 to 0.3 eV. The shifts of metal–metal bonds in GaSe and InSe had the right sign and were 33% too small, but are too few for a test. No shift at a vacancy or a hydride was checked.", "series": "XPS shifts: added H atoms in amorphous In–Ga–Zn oxide (In:Ga:Zn = 1:1:2)", "cell": {"name": "cell 8, site 79", "atoms_with_no_defect": "In18 Ga18 Zn36 O90", "side_Å": 12.73, "film's_density_g/cm³": 5.67}, "charge": "−1", "hydrogen_is": "a hydroxyl", "atoms_within_4_Å_of_the_defect_or_described_below,_by_their_numbers_in_this_cell,_xyz_in_Å": "H 162: 0.00 0.00 0.00; O 90: 0.39 -0.11 -0.89; O 119: -1.23 0.79 1.10; Zn 68: -2.49 0.29 -0.29; Ga 31: -0.10 1.64 -1.94; O 147: -0.74 -2.46 0.27; Zn 57: 0.02 -2.13 -1.49; Ga 30: -0.35 2.45 1.04; Zn 70: 2.34 -0.20 -1.48; Ga 33: -0.37 0.32 2.77; O 94: 0.49 2.76 -0.53; O 79: -1.80 0.74 -2.08; Ga 32: 0.78 -2.54 1.36; O 105: 0.85 1.72 2.33; O 155: 0.53 -1.29 2.84; O 152: 3.26 0.61 -0.01; Zn 71: 2.57 1.58 1.46; O 160: 1.52 1.22 -2.80; O 135: 1.64 -1.82 -2.57; O 140: -3.38 -1.40 -0.20; Ga 27: -2.50 -2.95 0.21; O 153: -1.23 -2.15 -2.99; Ga 20: -1.95 -0.53 -3.42; Zn 63: 1.02 -0.43 -3.82; In 15: 2.59 -3.28 -0.32", "about_this_form": ["Its H is bonded as at charge +1, and metals nearby trap the two further electrons. Except in Ga-rich films with no In, such forms nearly always lie over their site's form at +1 in HSE06, even with the Fermi level at the conduction edge.", "The film doesn't go back once this defect is undone, so its changes include a lasting rearrangement."], "atoms": [{"line": "O 1s of atom 90", "is": "a hydroxyl's O", "neighbours_(and_how_many_O_each_metal_has)": "Zn at 2.04 Å (5 O), Ga at 2.10 Å (5 O), Zn at 2.15 Å (5 O); H at 0.973 Å", "from_the_defect_Å": 0.97, "in_the_perfect_film": "Ga at 1.82 Å (4 O), In at 2.08 Å (5 O), Zn at 2.10 Å (5 O), Zn at 2.26 Å (5 O)", "moved_from_there_Å": 2.26, "initial-state_shift_in_r²SCAN_eV": -0.12, "of_which_the_change_from_the_perfect_film_eV": 0.27, "shift_with_the_hole_eV": {"r²SCAN": 0.61, "LAK": 0.74, "HSE06": 0.59}}, {"line": "Ga 2p of atom 32", "is": "a metal with a share of the trapped electrons", "neighbours": "O at 1.86, 1.87 and 1.95 Å; nearest metal In at 2.58 Å", "from_the_defect_Å": 2.98, "in_the_perfect_film": "O at 1.82, 1.82, 1.84 and 1.88 Å; nearest metal Zn at 2.92 Å", "moved_from_there_Å": 0.36, "s_electrons_gained_in_r²SCAN": 0.1, "initial-state_shift_in_r²SCAN_eV": 0.1, "of_which_the_change_from_the_perfect_film_eV": 0.17, "shift_with_the_hole_eV": {"r²SCAN": -0.5, "LAK": -0.57, "HSE06": -0.53}}, {"line": "In 3d of atom 15", "is": "a metal with a share of the trapped electrons", "neighbours": "O at 2.14, 2.16, 2.18 and 2.32 Å; nearest metal Ga at 2.58 Å", "from_the_defect_Å": 4.2, "in_the_perfect_film": "O at 2.07, 2.08, 2.13, 2.14 and 2.20 Å; nearest metal Zn at 2.98 Å", "moved_from_there_Å": 0.23, "s_electrons_gained_in_r²SCAN": 0.1, "initial-state_shift_in_r²SCAN_eV": 0.1, "of_which_the_change_from_the_perfect_film_eV": 0.05, "shift_with_the_hole_eV": {"r²SCAN": -0.32, "LAK": -0.36, "HSE06": -0.41}}], "other_atoms_within_4_Å": {"columns": "the atom (and its neighbours), its distance from the defect in Å, its initial-state shift in r²SCAN, and the change in that from the perfect film, in eV", "rows": ["O 119 (Ga2Zn) 1.82 0.05 0.22", "Zn 68 (4 O) 2.52 -0.36 0.08", "Ga 31 (5 O, was 4 O) 2.54 -0.18 -0.20", "O 147 (Ga2Zn) 2.59 -0.14 0.05", "Zn 57 (5 O) 2.60 -0.22 0.12", "Ga 30 (4 O) 2.69 -0.03 0.04", "Zn 70 (5 O) 2.77 -0.48 -0.23", "Ga 33 (4 O, was 5 O) 2.81 0.47 0.20", "O 94 (Ga2Zn) 2.85 0.28 -0.28", "O 79 (Ga2Zn) 2.85 -0.18 -0.44", "O 105 (Ga2Zn) 3.02 0.15 0.02", "O 155 (InGa2Zn) 3.16 0.78 0.00", "O 152 (Zn4) 3.32 -0.60 -0.02", "Zn 71 (4 O) 3.35 -0.02 -0.02", "O 160 (GaZn3) 3.41 -0.30 -0.45", "O 135 (Zn4) 3.55 -0.25 0.03", "O 140 (GaZn2) 3.66 -0.23 0.04", "Ga 27 (4 O) 3.87 -0.38 0.09", "O 153 (GaZn2) 3.89 -0.07 0.07", "Ga 20 (4 O) 3.97 0.23 -0.14", "Zn 63 (4 O) 3.97 -0.01 0.10"]}, "initial-state_shifts_in_r²SCAN_of_the_cell's_89_O_other_than_a_hydroxyl's": {"mean_change_from_the_perfect_film_of_the_11_within_4_Å_eV": -0.07, "greatest_eV": {"here": 0.78, "at_the_same_sites_in_the_perfect_film": 0.78}, "number_over_+0.8_eV": {"here": 0, "at_the_same_sites_in_the_perfect_film": 0}}, "rough_addition_to_the_shifts_beside_the_defect_if_it_were_alone,_with_no_background_or_free_carriers,_as_a_point_charge_in_the_film's_calculated_static_permittivity_eV": -0.24, "mean_seconds_for_one_hole_on_16_vCPUs,_with_the_last_two_starting_from_r²SCAN's_orbitals": {"the start in PBEsol": 306, "r²SCAN": 523, "LAK": 570, "HSE06": 2659}, "run_times": ["r²SCAN ground state, with core levels and field gradients, in VASP, 2 runs (162 to 163 atoms): 509 to 724 s each on 16 vCPUs (AMD EPYC, Intel Xeon).", "single points with a core hole in r²SCAN, then LAK, then HSE06, in VASP, 3 runs (163 atoms): 3,508 to 4,470 s each on 16 vCPUs (AMD EPYC, Intel Xeon).", "LAK ground state, with core levels and field gradients, in VASP (163 atoms): 806 s on 16 vCPUs (Intel Xeon).", "HSE06 ground state, with core levels and field gradients, in VASP (163 atoms): 2,650 s on 16 vCPUs (AMD EPYC)."]}